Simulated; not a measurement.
{"formula": "SrB2C2", "space_group": "I4/mcm", "property": "Seebeck coefficient against doping and temperature", "of": {"carriers": "holes"}, "method": {"name": "Boltzmann equation at a constant relaxation time, on r²SCAN's bands with spin–orbit coupling", "program": "The DFT code and BoltzTraP2 26.3.1", "known_error": "In our tests on 18 doped crystals with gaps under 1 eV in r²SCAN, it missed 76 measured coefficients by 24 μV/K in the median, and nine in ten by under 100."}, "notes": ["BoltzTraP2 interpolated the bands from 422 k-points that symmetry leaves distinct, and misses further points near the edges by about 1 meV.", "Each mass is that of one parabolic band with as many holes and the same conductivity or Seebeck coefficient. Those are of the holes alone, and count the undoped crystal's own among them.", "The values without an axis are for grains of all orientations side by side.", "While one sign of carrier conducts, the coefficient depends on how the relaxation time changes with energy, and not on its length. The second set of values has scattering in proportion to the density of states, which in doped crystals missed measurements by more, nearly always falling short, and sometimes had the wrong sign.", "Doping only moves the Fermi level in the static crystal's bands, which is crude at 10²¹ per cm³. Phonon drag and polarons are left out, and whether the crystal can be so doped or so heated isn't calculated."], "caution": "Some of these results are doubtful; see the notes after them.", "values": {"net_doping_per_cm3": [1e+18, 1e+19, 1e+20, 1e+21], "seebeck_coefficient_microvolt_per_K": {"300 K": [562, 365, 182, 79], "600 K": [448, 482, 296, 150], "900 K": [78, 299, 368, 201]}, "seebeck_coefficient_with_scattering_by_density_of_states_microvolt_per_K": {"300 K": [501, 305, 128, 1], "600 K": [196, 389, 206, 49], "900 K": [-196, -1, 252, 99]}, "seebeck_coefficient_by_axis_microvolt_per_K": {"a": {"300 K": [563, 366, 183, 82], "600 K": [465, 486, 299, 154], "900 K": [112, 324, 373, 205]}, "c": {"300 K": [557, 361, 176, 62], "600 K": [363, 463, 277, 127], "900 K": [-68, 176, 340, 179]}}, "conductivity_over_relaxation_time_1e18_per_ohm_m_s": {"300 K": [0.051, 0.51, 5.0, 43], "600 K": [0.069, 0.46, 4.5, 39], "900 K": [0.58, 0.7, 3.9, 35]}, "conductivity_over_relaxation_time_by_axis_1e18_per_ohm_m_s": {"a": {"300 K": [0.063, 0.63, 6.2, 55], "600 K": [0.086, 0.58, 5.6, 50], "900 K": [0.71, 0.87, 5.0, 46]}, "c": {"300 K": [0.027, 0.27, 2.6, 19], "600 K": [0.035, 0.22, 2.1, 16], "900 K": [0.33, 0.35, 1.7, 14]}}, "undoped_seebeck_coefficient_microvolt_per_K": {"300 K": 240, "600 K": 105, "900 K": 47}, "undoped_seebeck_coefficient_with_scattering_by_density_of_states_microvolt_per_K": {"300 K": -63, "600 K": -184, "900 K": -215}, "undoped_seebeck_coefficient_by_axis_microvolt_per_K": {"a": {"300 K": 254, "600 K": 135, "900 K": 81}, "c": {"300 K": 176, "600 K": -26, "900 K": -97}}, "undoped_conductivity_over_relaxation_time_1e18_per_ohm_m_s": {"300 K": 8.4e-05, "600 K": 0.051, "900 K": 0.58}, "undoped_conductivity_over_relaxation_time_by_axis_1e18_per_ohm_m_s": {"a": {"300 K": 0.0001, "600 K": 0.061, "900 K": 0.7}, "c": {"300 K": 4.6e-05, "600 K": 0.029, "900 K": 0.33}}, "undoped_carriers_of_each_sign_per_cm3": {"300 K": 980000000000000.0, "600 K": 6.1e+17, "900 K": 7.3e+18}, "fermi_level_below_the_valence_band_top_eV": {"300 K": [-0.1, -0.04, 0.03, 0.18], "600 K": [-0.26, -0.15, -0.02, 0.14], "900 K": [-0.31, -0.27, -0.11, 0.1]}, "conductivity_mass_in_electron_masses": {"300 K": [0.55, 0.55, 0.56, 0.66], "600 K": [0.62, 0.62, 0.63, 0.72], "900 K": [0.72, 0.72, 0.73, 0.8]}, "seebeck_mass_in_electron_masses": {"300 K": [1.7, 1.7, 1.8, 2.7], "600 K": [2.2, 2.2, 2.3, 3.1], "900 K": [2.8, 2.8, 2.8, 3.2]}, "highest_power_factor_over_relaxation_time_1e10_W_per_m_K2_s": {"300 K": 27, "600 K": 88, "900 K": 140}, "doping_at_that_power_factor_per_cm3": {"300 K": 1e+21, "600 K": 1e+21, "900 K": 1e+21}, "seebeck_coefficient_at_that_power_factor_microvolt_per_K": {"300 K": 79, "600 K": 150, "900 K": 201}, "with_a_coefficient_of_at_least_100_microvolt_per_K": {"highest_power_factor_over_relaxation_time_1e10_W_per_m_K2_s": {"300 K": 19}, "doping_at_that_power_factor_per_cm3": {"300 K": 4e+20}, "seebeck_coefficient_at_that_power_factor_microvolt_per_K": {"300 K": 102}}, "gap_of_these_bands_eV": 0.55}, "structure": {"cell": {"a": 5.395, "c": 8.146}, "sites": [["Sr", "4a", 0, 0, 0.25], ["B", "8h", 0.1396, 0.6396, 0], ["C", "8h", 0.3416, 0.8416, 0]], "relaxed_in": "r²SCAN", "starting_structure": "a calculated one, made by putting other elements into a structure from the Materials Project or the Crystallography Open Database and relaxing it with the learned potential PET-OMat"}, "ground_state": {"method": "r²SCAN", "program": "dft", "energy_above_hull_meV_per_atom": 0, "magnetic_order": "none"}, "notes_on_the_results": {"notes": ["The undoped crystal's own electrons and holes change the coefficient by 10 μV/K or more up to 10¹⁸ per cm³ at 600 K and up to 10¹⁹ at 900 K, and the second set's often at heavier doping and lower temperature too. Those values hang on the gap, and on giving electrons and holes the same relaxation time. r²SCAN usually makes a gap too narrow. HSE06 gives these bands a gap of 0.85 eV.", "The bands have a gap of 0.55 eV, against a gap of 0.56 eV without spin–orbit coupling.", "Within 0.3 eV of their top, the valence bands have maxima at a point near k = (0.26, 0.26, 0) (4 valleys) and at a point near k = (0.06, 0.06, 1) (4 valleys, 0.20 eV lower). Here k is in the reciprocal axes of the conventional cell. Valleys with a barrier of under 15 meV between them count as one.", "The undoped values hang on the gap, and the coefficient above all on the assumption that electrons and holes have the same relaxation time. At 300, 600 and 900 K the two sets disagree even in its sign, so the bands alone don't settle it. At 300 K they hold only for a perfect crystal, since a real one's defects can outnumber so few carriers. At 300 K the coefficient can be tens of μV/K off, since the sums count no state over 18 kT from the Fermi level.", "The highest power factor is sought among the dopings of 10¹⁷ to 10²¹ per cm³ that give the coefficient the carriers' own sign, and leave the Fermi level within 0.5 eV of the gap. At 300, 600 and 900 K it is still rising at one of those limits. At 300 K its coefficient is under 100 μV/K in size, so the carriers' own conduction of heat would leave a poor thermoelectric.", "The remaining notes are on the crystal's structure and ground state.", "At its size, the gap in r²SCAN is typically 20 to 40% too narrow, by our tests, and can be under half the real one."]}, "run_times": {"this_property": ["r²SCAN+SOC single point with band energies, 3 runs (10 atoms, 144 k-points): from 8 s (bands at 40 k-points) to 25 s (bands at 251 k-points) on 16 vCPUs (AMD EPYC), summing to 50 s.", "BoltzTraP2, band interpolation and Boltzmann transport (10 atoms, 6 bands, 422 irreducible k-points): 8 s on 4 vCPUs (AMD EPYC).", "BoltzTraP2, band interpolation and search for valleys (10 atoms, 6 bands, 422 irreducible k-points): 4 s on 4 vCPUs (AMD EPYC).", "Together these used 14 vCPU-minutes."]}}